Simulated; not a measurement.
{"material": "amorphous SiO₂/largely crystalline HfO₂ with an oxide layer of 50% Al and 50% Eu", "family": "dipole layers between amorphous silica and largely crystalline hafnia", "design": {"dopant": "Eu", "codopant": "Al", "share": 50}, "added_cations_1e14_per_cm2": {"Al": 3.63, "Eu": 3.63}, "method": "Learned potentials made this structure. NEP89 quenched the two films, and PET-MAD relaxed them, and then, with every mass set to 25 u, melted the middle of the stack at 5000 K, held it at 3200 K for 4.5 ps, cooled it to 1400 K in 9 ps and then to 100 K, and relaxed it. r²SCAN in VASP at 420 eV (PAW, Γ point, dipole correction) then relaxed it for up to 12 steps, towards 0.12 eV/Å. Atoms tagged 0 stayed where the potentials put them, and those tagged 2 moved as one body. A threshold shift is the vacuum step of a blank, which is the same stack with a layer of HfO₂, less this stack's. The learned potential is poor for open 4f shells, so it melted Y in place of Eu, and only the DFT relaxation tells the two apart. There Eu is trivalent, with its 4f electrons held in the core, so their levels are left out of the gap. Our DFT code has no PAW file of Eu, Gd or Yb with 4f in the core, so VASP calculated these cells. The undoped ones are our DFT code's.", "check_against_measurements": "This method missed its check: for six elements, differences between mean shifts were 0.32 V off, where 0.25 was allowed and predicting no change gives 0.44. That supports a large change's direction, and not its size. The other quantities are unchecked. Measured with Al alone, in other stacks: +40 mV for each 10¹⁴/cm² (Suarez-Segovia et al., IEEE Electron Device Letters), and +0.12 V for 0.56 nm of its oxide (Zheng et al., IEEE Transactions on Electron Devices, 2022). No measured shift was compared for Eu.", "limits": "There is no silicon channel, gate metal or fixed charge, and the layer was put at the interface by hand. The potentials have no explicit long-range electrostatics. PET-MAD's energies favour large dipoles more than r²SCAN's do, so it probably exaggerates differences between layers. The slab's free faces can set its gap. The melt's height is fixed by an assumed volume for each oxide, which the added thickness mostly repeats.", "note": "This is one small glass. Its step scatters from glass to glass by 0.6 to 1.2 V, depending on the layer, so only the mean of many is a prediction. A state's shares are of its weight inside VASP's PAW spheres, and another division would give other shares.", "zero_of_the_shifts": "The blank only adds HfO₂ to HfO₂, which should shift nothing, yet its vacuum step lies 0.26 ± 0.05 V from that of the stack with no layer, for an unknown cause. So the zero of these shifts is unsure by about that much, and those from the blank were mostly more negative than the measured ones. This layer's mean shift is negative from the blank and positive from the stack with no layer, so the calculation doesn't show which way it moves a threshold.", "threshold_shift_of_all_cells_V": {"mean": -0.202, "standard_error": 0.072, "cells": 128, "mean_from_the_stack_with_no_layer": 0.062}, "r2SCAN": {"vacuum_step_hafnia_less_silica_eV": -2.305, "slab_gap_eV": 3.663, "highest_filled_state_shares": {"O": 0.96, "Si": 0.01, "Hf": 0.01, "Eu": 0.02, "Al": 0.0}, "lowest_empty_state_shares": {"O": 0.14, "Si": 0.0, "Hf": 0.85, "Eu": 0.0, "Al": 0.0}, "threshold_shift_V": 1.134, "largest_force_left_eV_per_angstrom": 0.207, "dopants": {"Al": {"effective_coordination_number": 3.91, "oxygen_bond_angstrom": 1.779, "share_of_its_oxygens_on_Si": 0.31, "share_of_its_oxygens_on_Hf": 0.5}, "Eu": {"effective_coordination_number": 5.2, "oxygen_bond_angstrom": 2.302, "share_of_its_oxygens_on_Si": 0.12, "share_of_its_oxygens_on_Hf": 0.71}}, "Si_O_Si_bridges": 46, "oxygens_on_one_Si": 5, "O_O_bonds": 0}, "structure_from_the_learned_potentials": {"cell_angstrom": [10.5, 10.5, 29.0], "elements": "O O O O O Si Si O O O O O O O Si O O Si O O O Si Si Si Si O O Si O O O Si O Si O O O O O O O Si O O O Si O Si O O Si Si O O Si O Si O O Si Si O O O Si O Si O O Si O Si Hf Hf Hf Hf Hf O O O O Hf O O Hf O Hf Hf Hf O O O O Hf O Hf O O O O O O O O O O O O O O O Hf Hf O Hf O Hf O O O Hf O Hf O O O O Hf O Hf O Hf Hf Hf O O O O O O O O O Hf O Eu O O O O Eu O O O Al Eu O Al O O Al Eu O Al", "tags": "11101111001111100001111010001011000001101101100001000001001011000110000121212121212221212211122211122221221121121221221211112211111121221221221111111111111111111111", "positions_angstrom": [[3.18, 9.24, 12.82], [2.156, 7.704, 10.684], [2.135, 4.423, 10.059], [6.349, 4.383, 5.832], [7.096, 8.844, 9.487], [1.939, 7.11, 12.232], [1.662, 4.272, 11.595], [5.162, 7.661, 11.251], [3.03, 7.819, 6.185], [0.044, 4.913, 8.563], [10.241, 10.492, 10.351], [8.092, 3.795, 12.031], [8.458, 9.405, 11.822], [5.889, 5.09, 11.458], [2.529, 10.452, 12.051], [4.617, 9.996, 6.353], [5.6, 1.878, 5.839], [1.66, 4.864, 8.619], [2.139, 3.711, 7.587], [1.149, 5.687, 12.094], [7.701, 7.029, 11.365], [6.576, 3.635, 11.477], [2.452, 8.864, 9.552], [7.954, 4.515, 6.097], [6.198, 6.538, 10.846], [3.749, 8.804, 8.534], [10.024, 2.492, 7.518], [2.183, 3.877, 5.966], [6.59, 2.94, 9.99], [4.959, 3.397, 7.912], [0.971, 0.25, 12.611], [9.363, 2.932, 11.477], [3.728, 3.622, 5.536], [8.817, 10.15, 6.233], [9.662, 0.844, 5.501], [1.021, 2.878, 5.371], [1.15, 9.013, 8.531], [5.541, 2.756, 12.373], [6.326, 6.38, 9.236], [2.187, 6.271, 8.024], [0.37, 3.333, 11.905], [4.031, 2.52, 11.813], [5.723, 0.973, 8.311], [9.567, 8.184, 9.744], [2.583, 10.23, 10.443], [6.803, 7.678, 8.384], [1.872, 5.429, 5.557], [10.202, 9.527, 9.015], [5.679, 7.827, 7.215], [3.4, 1.226, 12.492], [5.149, 3.364, 6.284], [10.038, 2.383, 5.89], [9.385, 9.998, 7.734], [8.171, 4.303, 7.712], [5.798, 0.552, 6.729], [4.137, 2.289, 10.19], [9.48, 3.697, 8.46], [8.848, 3.365, 5.35], [9.067, 1.48, 12.045], [4.233, 8.568, 7.02], [8.222, 8.368, 10.599], [9.276, 3.041, 9.882], [7.244, 10.468, 6.35], [8.555, 5.945, 5.58], [9.135, 7.288, 6.299], [3.002, 3.69, 12.276], [5.349, 2.367, 9.103], [8.223, 7.359, 7.658], [0.26, 7.228, 6.477], [1.817, 6.752, 6.513], [8.934, 8.699, 5.498], [9.763, 0.018, 12.016], [0.981, 1.347, 23.213], [5.374, 5.066, 19.586], [3.575, 3.097, 22.128], [10.148, 8.45, 19.411], [8.824, 6.597, 22.105], [6.37, 3.118, 19.786], [2.459, 4.846, 21.833], [8.742, 8.711, 18.04], [7.704, 4.848, 21.82], [4.34, 2.045, 16.215], [4.946, 3.101, 23.602], [7.388, 10.091, 23.638], [6.24, 1.345, 23.224], [9.049, 10.11, 20.092], [3.576, 6.599, 22.126], [7.592, 3.09, 18.218], [8.822, 10.097, 22.104], [2.132, 3.094, 23.65], [9.296, 4.406, 17.611], [9.374, 6.53, 19.79], [6.616, 4.854, 17.769], [6.241, 4.847, 23.222], [10.19, 3.096, 23.58], [0.985, 4.844, 23.215], [0.779, 2.732, 18.857], [4.043, 4.884, 17.946], [8.985, 3.102, 19.925], [4.985, 1.353, 21.643], [4.986, 8.347, 21.642], [7.389, 6.597, 23.636], [2.131, 6.597, 23.642], [0.264, 2.052, 15.081], [7.705, 8.346, 21.818], [10.232, 1.35, 21.624], [8.562, 1.214, 18.013], [3.843, 3.097, 20.035], [10.233, 8.351, 21.625], [6.764, 6.375, 15.462], [6.278, 10.182, 18.981], [6.242, 8.344, 23.22], [10.222, 4.738, 19.416], [7.389, 3.098, 23.638], [0.984, 8.348, 23.213], [3.502, 8.717, 17.963], [3.574, 10.1, 22.125], [4.945, 10.1, 23.597], [3.878, 6.815, 16.105], [2.13, 10.098, 23.646], [5.271, 5.361, 16.14], [2.546, 3.101, 16.525], [5.143, 1.342, 19.482], [3.862, 10.132, 20.046], [10.191, 6.598, 23.58], [4.945, 6.598, 23.602], [3.806, 6.668, 19.806], [5.206, 8.267, 19.423], [0.998, 10.308, 19.114], [2.646, 6.695, 17.742], [3.296, 6.737, 13.019], [2.626, 3.373, 18.503], [8.822, 3.098, 22.105], [10.055, 1.226, 19.479], [2.457, 1.349, 21.83], [10.233, 4.845, 21.627], [1.561, 5.118, 18.756], [2.46, 8.351, 21.832], [4.983, 4.852, 21.642], [9.248, 7.516, 15.397], [10.189, 10.103, 23.579], [7.704, 1.346, 21.827], [1.033, 7.741, 18.265], [0.656, 7.784, 15.126], [1.061, 9.651, 15.533], [4.983, 8.867, 15.946], [5.984, 7.748, 17.687], [3.444, 1.277, 18.183], [9.49, 10.192, 13.743], [6.402, 6.657, 19.944], [7.957, 6.785, 17.187], [5.07, 3.626, 15.279], [4.218, 0.333, 15.492], [7.123, 9.699, 16.083], [2.705, 10.148, 18.662], [0.574, 3.849, 15.987], [1.317, 6.096, 16.115], [0.418, 0.422, 14.496], [5.91, 2.013, 17.571], [5.683, 8.485, 13.918], [7.639, 10.092, 17.722], [7.841, 8.742, 14.167], [0.835, 7.861, 13.18], [4.449, 8.039, 12.775]]}, "structure_after_r2SCAN": {"cell_angstrom": [10.5, 10.5, 29.0], "elements": "O O O O O Si Si O O O O O O O Si O O Si O O O Si Si Si Si O O Si O O O Si O Si O O O O O O O Si O O O Si O Si O O Si Si O O Si O Si O O Si Si O O O Si O Si O O Si O Si Hf Hf Hf Hf Hf O O O O Hf O O Hf O Hf Hf Hf O O O O Hf O Hf O O O O O O O O O O O O O O O Hf Hf O Hf O Hf O O O Hf O Hf O O O O Hf O Hf O Hf Hf Hf O O O O O O O O O Hf O Eu O O O O Eu O O O Al Eu O Al O O Al Eu O Al", "tags": "11101111001111100001111010001011000001101101100001000001001011000110000121212121212221212211122211122221221121121221221211112211111121221221221111111111111111111111", "positions_angstrom": [[3.261, 9.294, 12.906], [2.178, 7.615, 10.586], [2.155, 4.454, 10.064], [6.349, 4.383, 5.832], [7.068, 8.864, 9.48], [1.877, 7.094, 12.108], [1.676, 4.242, 11.578], [5.025, 7.58, 11.213], [3.03, 7.819, 6.185], [0.044, 4.913, 8.563], [10.298, 10.489, 10.337], [8.127, 3.794, 12.042], [8.509, 9.452, 11.777], [5.938, 5.106, 11.505], [2.6, 10.456, 12.057], [4.617, 9.996, 6.353], [5.6, 1.878, 5.839], [1.66, 4.864, 8.619], [2.139, 3.711, 7.587], [1.133, 5.637, 12.134], [7.638, 7.136, 11.425], [6.611, 3.644, 11.481], [2.457, 8.843, 9.524], [7.954, 4.515, 6.097], [6.17, 6.551, 10.863], [3.749, 8.804, 8.534], [10.024, 2.492, 7.518], [2.183, 3.877, 5.966], [6.602, 2.965, 9.988], [4.959, 3.397, 7.912], [1.058, 0.339, 12.54], [9.378, 2.915, 11.466], [3.728, 3.622, 5.536], [8.817, 10.15, 6.233], [9.662, 0.844, 5.501], [1.021, 2.878, 5.371], [1.15, 9.013, 8.531], [5.57, 2.762, 12.364], [6.369, 6.384, 9.263], [2.187, 6.271, 8.024], [0.396, 3.304, 11.888], [4.068, 2.535, 11.796], [5.723, 0.973, 8.311], [9.551, 8.182, 9.737], [2.636, 10.155, 10.47], [6.803, 7.678, 8.384], [1.872, 5.429, 5.557], [10.202, 9.527, 9.015], [5.679, 7.827, 7.215], [3.46, 1.238, 12.457], [5.149, 3.364, 6.284], [10.038, 2.383, 5.89], [9.385, 9.998, 7.734], [8.171, 4.303, 7.712], [5.798, 0.552, 6.729], [4.147, 2.319, 10.178], [9.48, 3.697, 8.46], [8.848, 3.365, 5.35], [9.102, 1.467, 12.029], [4.233, 8.568, 7.02], [8.208, 8.418, 10.581], [9.281, 3.038, 9.88], [7.244, 10.468, 6.35], [8.555, 5.945, 5.58], [9.135, 7.288, 6.299], [3.02, 3.697, 12.287], [5.367, 2.376, 9.096], [8.223, 7.359, 7.658], [0.26, 7.228, 6.477], [1.817, 6.752, 6.513], [8.934, 8.699, 5.498], [9.842, 0.024, 12.001], [1.509, 1.477, 22.856], [5.87, 5.182, 19.238], [4.104, 3.227, 21.771], [10.649, 8.602, 19.097], [9.352, 6.727, 21.748], [6.873, 3.212, 19.465], [2.987, 4.976, 21.475], [9.206, 8.853, 17.784], [8.232, 4.978, 21.463], [4.784, 2.33, 15.906], [5.475, 3.231, 23.244], [7.917, 10.221, 23.281], [6.769, 1.475, 22.867], [9.565, 10.27, 19.767], [4.105, 6.729, 21.768], [8.07, 3.194, 17.891], [9.35, 10.227, 21.747], [2.661, 3.224, 23.292], [9.806, 4.502, 17.294], [9.888, 6.658, 19.448], [7.098, 4.937, 17.479], [6.769, 4.977, 22.864], [10.719, 3.226, 23.223], [1.513, 4.974, 22.858], [1.348, 2.919, 18.896], [4.512, 5.036, 17.627], [9.451, 3.226, 19.577], [5.514, 1.483, 21.286], [5.514, 8.477, 21.284], [7.918, 6.727, 23.279], [2.66, 6.727, 23.284], [0.471, 2.118, 14.934], [8.233, 8.476, 21.46], [10.761, 1.48, 21.266], [9.025, 1.321, 17.684], [4.364, 3.24, 19.674], [10.762, 8.481, 21.268], [7.366, 6.478, 15.138], [6.716, 10.258, 18.6], [6.771, 8.474, 22.863], [10.734, 4.838, 19.094], [7.917, 3.228, 23.281], [1.513, 8.478, 22.855], [3.96, 8.87, 17.687], [4.102, 10.23, 21.767], [5.473, 10.23, 23.239], [4.291, 7.011, 15.775], [2.658, 10.227, 23.288], [5.773, 5.676, 15.886], [2.894, 3.257, 16.23], [5.62, 1.486, 19.121], [4.35, 10.301, 19.715], [10.72, 6.728, 23.222], [5.473, 6.728, 23.244], [4.321, 6.786, 19.517], [5.699, 8.353, 19.086], [1.474, 10.473, 18.774], [3.106, 6.841, 17.416], [3.156, 6.816, 13.065], [3.08, 3.547, 18.188], [9.35, 3.228, 21.748], [10.544, 1.37, 19.136], [2.986, 1.479, 21.473], [10.762, 4.975, 21.27], [2.038, 5.273, 18.422], [2.988, 8.48, 21.474], [5.512, 4.982, 21.285], [9.777, 7.512, 15.297], [10.717, 10.233, 23.221], [8.233, 1.476, 21.469], [1.535, 7.904, 17.986], [1.098, 7.919, 14.863], [1.374, 9.78, 15.374], [5.322, 9.184, 15.708], [6.305, 7.623, 17.357], [3.922, 1.432, 17.835], [9.65, 10.168, 13.698], [6.922, 6.769, 19.624], [8.509, 6.835, 17.043], [5.504, 3.942, 15.056], [4.741, 0.706, 15.043], [7.517, 9.68, 15.842], [3.18, 10.317, 18.353], [0.959, 4.069, 15.477], [1.803, 6.289, 15.868], [0.565, 0.481, 14.388], [6.377, 2.154, 17.246], [5.835, 8.38, 13.745], [8.121, 10.215, 17.399], [8.113, 8.418, 13.943], [0.767, 7.982, 12.898], [4.435, 8.01, 12.776]]}, "run_times": ["melt and quench of 2 cells with the learned potential PET-MAD, 64 runs (164 atoms): 2,429 to 6,359 s each on 4 vCPUs (AMD EPYC, Intel Xeon).", "r²SCAN relaxation in VASP, 128 runs (164 atoms): 1,006 to 4,947 s each on 16 vCPUs (AMD EPYC, Intel Xeon).", "HSE06 single point in VASP, 4 runs (164 atoms): 1,212 to 1,855 s each on 16 vCPUs (AMD EPYC)."]}